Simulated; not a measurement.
{"series": "Responses to fields and strains: ZrO2 with 2 X on cation sites, in a cell of 32 formula units, as a (001) film at +3% strain", "what_changes": "the element X", "about": "These values are gathered from the members' own records, and the series may have further members that aren't given here. A pair of members is compared in the methods that have both. The methods disagree on it if two put it in opposite orders, each by more than any stated margin, and it's otherwise too close to tell if one is within that margin. Signs are counted likewise. A percentage is null where the mean size is within the margin. Agreement between methods doesn't show that they're right.", "quantities": [{"quantity": "the polar phase's static permittivity normal to the film", "methods_and_checks": ["DFT, for one domain at 0 K, from structures that the learned potential PET-MAD proposed. Each functional has its own relaxations. Against measurements, the static permittivity of stress-free cells in r²SCAN+rVV10 had errors of −31 to +145% (8 values) in HfO2 and its alloys and −11 to +27% (6 values) in ZrO2 and its alloys."], "members": [{"member": "Si", "note": "No value in r²SCAN+rVV10. It relaxed to a structure nearer to the monoclinic phase."}, {"member": "Ge", "note": "No value in r²SCAN+rVV10. It relaxed to a structure nearer to the monoclinic phase."}, {"member": "Ce", "r²SCAN+rVV10": 32.1, "r²SCAN": 34.1, "PBEsol": 33.2, "LDA": 30.2}, {"member": "Ti", "r²SCAN+rVV10": 34.4, "PBEsol": 36.0, "LDA": 31.1}], "agreement": {"margin": 0.3, "all methods": {"on_each_member's_sign": {"agree": 2, "disagree": 0}, "on_each_pair's_order": {"agree": 1, "disagree": 0}}, "PBEsol against r²SCAN+rVV10": {"on_each_member's_sign": {"agree": 2, "disagree": 0}, "on_each_pair's_order": {"agree": 1, "disagree": 0}, "mean_difference": 1.35, "mean_absolute_difference_as_percent_of_the_mean_size": 4.1, "mean_absolute_difference_in_changes_between_members_as_percent_of_their_mean_size": 21.7}, "LDA against r²SCAN+rVV10": {"on_each_member's_sign": {"agree": 2, "disagree": 0}, "on_each_pair's_order": {"agree": 1, "disagree": 0}, "mean_difference": -2.6, "mean_absolute_difference_as_percent_of_the_mean_size": 7.8, "mean_absolute_difference_in_changes_between_members_as_percent_of_their_mean_size": 60.9}}}, {"quantity": "the polar phase's e33, in C/m²", "methods_and_checks": ["DFT, for one domain at 0 K, from structures that the learned potential PET-MAD proposed. Each functional has its own relaxations. Signs are for an axis along the polarisation, as counted from the fluorite structure. This quantity wasn't checked against measurements in HfO2 or ZrO2."], "members": [{"member": "Si", "note": "No value in r²SCAN+rVV10. It relaxed to a structure nearer to the monoclinic phase."}, {"member": "Ge", "note": "No value in r²SCAN+rVV10. It relaxed to a structure nearer to the monoclinic phase."}, {"member": "Ce", "r²SCAN+rVV10": -2.66, "r²SCAN": -2.66, "PBEsol": -2.58, "LDA": -2.7}, {"member": "Ti", "r²SCAN+rVV10": -2.59, "PBEsol": -2.59, "LDA": -2.54}], "agreement": {"margin": 0.015, "all methods": {"on_each_member's_sign": {"agree": 2, "disagree": 0}, "on_each_pair's_order": {"agree": 0, "disagree": 0, "too_close_to_tell": 1}}, "PBEsol against r²SCAN+rVV10": {"on_each_member's_sign": {"agree": 2, "disagree": 0}, "on_each_pair's_order": {"agree": 0, "disagree": 0, "too_close_to_tell": 1}, "mean_difference": 0.04, "mean_absolute_difference_as_percent_of_the_mean_size": 1.5, "mean_absolute_difference_in_changes_between_members_as_percent_of_their_mean_size": 114.3}, "LDA against r²SCAN+rVV10": {"on_each_member's_sign": {"agree": 2, "disagree": 0}, "on_each_pair's_order": {"agree": 1, "disagree": 0}, "mean_difference": 0.005, "mean_absolute_difference_as_percent_of_the_mean_size": 1.7, "mean_absolute_difference_in_changes_between_members_as_percent_of_their_mean_size": 128.6}}}, {"quantity": "the polar phase's d33 with its plane clamped, in pm/V", "methods_and_checks": ["DFT, for one domain at 0 K, from structures that the learned potential PET-MAD proposed. Each functional has its own relaxations. Signs are for an axis along the polarisation, as counted from the fluorite structure. This quantity wasn't checked against measurements in HfO2 or ZrO2."], "members": [{"member": "Si", "note": "No value in r²SCAN+rVV10. It relaxed to a structure nearer to the monoclinic phase."}, {"member": "Ge", "note": "No value in r²SCAN+rVV10. It relaxed to a structure nearer to the monoclinic phase."}, {"member": "Ce", "note": "Its own record lists a doubt. The polar phase's softest strain has a modulus of 42 GPa in r²SCAN+rVV10, 22 GPa in r²SCAN, 38 GPa in PBEsol and 58 GPa in LDA, so the constants d that involve it are uncertain.", "r²SCAN+rVV10": -8.4, "r²SCAN": -8.45, "PBEsol": -8.41, "LDA": -8.64}, {"member": "Ti", "note": "Its own record lists a doubt. The polar phase's softest strain has a modulus of 15 GPa in r²SCAN+rVV10, 6 GPa in PBEsol and 47 GPa in LDA, so the constants d that involve it are uncertain.", "r²SCAN+rVV10": -11.01, "PBEsol": -20.75, "LDA": -7.91}], "agreement": {"margin": 0.05, "all methods": {"on_each_member's_sign": {"agree": 2, "disagree": 0}, "on_each_pair's_order": {"agree": 0, "disagree": 1}}, "PBEsol against r²SCAN+rVV10": {"on_each_member's_sign": {"agree": 2, "disagree": 0}, "on_each_pair's_order": {"agree": 1, "disagree": 0}, "mean_difference": -4.88, "mean_absolute_difference_as_percent_of_the_mean_size": 50.2, "mean_absolute_difference_in_changes_between_members_as_percent_of_their_mean_size": 372.8}, "LDA against r²SCAN+rVV10": {"on_each_member's_sign": {"agree": 2, "disagree": 0}, "on_each_pair's_order": {"agree": 0, "disagree": 1}, "mean_difference": 1.43, "mean_absolute_difference_as_percent_of_the_mean_size": 17.2, "mean_absolute_difference_in_changes_between_members_as_percent_of_their_mean_size": 128.0}}}, {"quantity": "the monoclinic phase's static permittivity normal to the film, with its long axis (when stress-free) in the film's plane and its twofold axis in the film's plane", "methods_and_checks": ["DFT, for one domain at 0 K, from structures that the learned potential PET-MAD proposed. Each functional has its own relaxations. Against measurements, the static permittivity of stress-free cells in r²SCAN+rVV10 had errors of −31 to +145% (8 values) in HfO2 and its alloys and −11 to +27% (6 values) in ZrO2 and its alloys."], "members": [{"member": "Si", "r²SCAN+rVV10": 20.8, "r²SCAN": 21.2, "PBEsol": 21.7, "LDA": 20.5}, {"member": "Ge", "r²SCAN+rVV10": 21.7, "r²SCAN": 21.8, "PBEsol": 22.6, "LDA": 21.8}, {"member": "Ce", "r²SCAN+rVV10": 23.0, "r²SCAN": 23.4, "PBEsol": 24.0, "LDA": 22.7}, {"member": "Ti", "r²SCAN+rVV10": 24.4, "r²SCAN": 25.1, "PBEsol": 25.0, "LDA": 23.4}], "agreement": {"margin": 0.2, "all methods": {"on_each_member's_sign": {"agree": 4, "disagree": 0}, "on_each_pair's_order": {"agree": 6, "disagree": 0}}, "r²SCAN against r²SCAN+rVV10": {"on_each_member's_sign": {"agree": 4, "disagree": 0}, "on_each_pair's_order": {"agree": 6, "disagree": 0}, "mean_difference": 0.4, "mean_absolute_difference_as_percent_of_the_mean_size": 1.8, "mean_absolute_difference_in_changes_between_members_as_percent_of_their_mean_size": 14.9}, "PBEsol against r²SCAN+rVV10": {"on_each_member's_sign": {"agree": 4, "disagree": 0}, "on_each_pair's_order": {"agree": 6, "disagree": 0}, "mean_difference": 0.85, "mean_absolute_difference_as_percent_of_the_mean_size": 3.8, "mean_absolute_difference_in_changes_between_members_as_percent_of_their_mean_size": 9.9}, "LDA against r²SCAN+rVV10": {"on_each_member's_sign": {"agree": 4, "disagree": 0}, "on_each_pair's_order": {"agree": 6, "disagree": 0}, "mean_difference": -0.375, "mean_absolute_difference_as_percent_of_the_mean_size": 1.9, "mean_absolute_difference_in_changes_between_members_as_percent_of_their_mean_size": 27.3}}}]}